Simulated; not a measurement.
{"material": "amorphous Ta₇₂Hf₁₅Zr₁₃ oxide", "nominal_atomic_percent": {"Hf": 4.46, "O": 70.24, "Ta": 21.43, "Zr": 3.87}, "how_its_cells_were_made": "The learned potential PET-MAD-S 1.6 cooled 6 melts of about 102 atoms (starting temperature 4200 to 4400 K) at 92 to 97 K/ps, with its pressure corrected to DFT's, to 45% of their starting temperature, and then to 300 K in a few ps. VASP, in r²SCAN+rVV10 without spin, then relaxed each glass's atoms and volume at 0 K. Springs kept the hot anions from pairing. So fast a quench leaves more disorder than a real glass has, and the composition may really crystallise or unmix.", "cell": "Number 4 of 6. One cell's values scatter about the glass's.", "atoms_in_the_cell": {"Hf": 5, "O": 73, "Ta": 22, "Zr": 4}, "structure": {"method": "A learned potential's quench, last relaxed in r²SCAN+rVV10 by our DFT code.", "cubic_cell_side_angstrom": 11.393, "positions_angstrom": {"Hf": [[0.06, 8.1, 0.6], [1.77, 10.89, 0.28], [7.72, 8.07, 7.26], [9.11, 6.16, 2.69], [1.8, 6.39, 7.45]], "O": [[7.26, 6.98, 11.33], [6.79, 3.58, 7.74], [7.16, 10.74, 3.99], [6.37, 3.57, 0.72], [4.99, 4.73, 4.98], [2.22, 1.14, 1.4], [4.99, 8.13, 10.83], [8.41, 8.58, 5.31], [9.57, 11.04, 1.85], [1.83, 4.77, 6.18], [1.59, 11.26, 4.27], [11.05, 1.5, 3.17], [8.65, 5.12, 0.93], [3.16, 8.71, 2.77], [5.09, 1.11, 2.2], [1.29, 2.55, 5.21], [1.13, 8.07, 8.29], [10.0, 8.35, 7.3], [3.54, 10.06, 0.54], [6.46, 2.04, 5.33], [5.78, 7.7, 8.1], [0.34, 4.95, 8.17], [7.56, 9.78, 8.31], [9.8, 3.35, 7.38], [5.9, 9.13, 2.36], [2.73, 6.22, 3.92], [5.35, 7.46, 4.46], [2.12, 4.69, 0.37], [9.9, 4.14, 2.75], [0.93, 9.28, 10.54], [5.42, 11.27, 9.93], [4.5, 0.29, 4.69], [6.11, 9.17, 6.04], [9.85, 1.82, 9.69], [0.88, 7.46, 5.84], [0.59, 1.95, 7.62], [2.51, 5.73, 9.27], [3.18, 9.12, 5.48], [9.75, 7.46, 1.35], [7.93, 6.92, 8.96], [4.08, 2.63, 11.35], [3.61, 6.88, 6.86], [2.08, 0.45, 9.84], [7.46, 4.78, 3.32], [5.47, 5.13, 9.92], [5.6, 0.55, 7.51], [1.41, 4.25, 3.04], [11.31, 0.49, 11.25], [0.59, 9.86, 1.59], [10.02, 8.23, 10.23], [7.27, 6.27, 6.11], [1.28, 6.95, 1.64], [10.1, 6.84, 4.28], [11.26, 6.07, 10.82], [8.06, 1.17, 7.91], [4.5, 2.45, 8.8], [10.28, 10.17, 4.88], [6.99, 2.16, 9.98], [0.52, 8.75, 3.82], [3.21, 2.25, 3.72], [10.65, 4.07, 5.21], [0.9, 2.98, 10.05], [8.78, 4.48, 9.73], [8.24, 11.14, 10.62], [9.02, 2.35, 0.83], [11.11, 10.88, 8.63], [2.78, 0.44, 6.99], [7.53, 7.25, 3.33], [3.83, 9.65, 8.19], [7.41, 2.04, 2.92], [3.87, 4.14, 2.39], [3.87, 2.72, 6.13], [4.09, 6.71, 1.41]], "Ta": [[10.53, 8.32, 5.32], [11.31, 3.27, 3.62], [9.47, 0.63, 0.32], [5.49, 3.25, 10.29], [0.26, 3.59, 6.73], [4.44, 8.57, 6.87], [4.48, 8.62, 1.29], [6.39, 5.86, 4.58], [6.79, 8.84, 4.18], [0.25, 1.28, 9.34], [2.76, 0.93, 5.21], [2.23, 8.06, 4.25], [6.09, 6.93, 9.9], [5.54, 2.36, 6.96], [6.17, 0.9, 3.85], [7.86, 3.52, 1.79], [8.51, 2.99, 8.62], [7.11, 0.01, 9.06], [1.14, 4.85, 10.14], [2.64, 5.63, 1.91], [3.68, 2.23, 1.81], [11.11, 9.04, 8.91]], "Zr": [[9.05, 6.29, 10.66], [3.08, 4.09, 4.66], [3.83, 0.23, 8.76], [11.22, 10.84, 3.28]]}}, "density": {"method": "The volume that VASP's r²SCAN+rVV10 gave after the learned potential's quench.", "known_error": "It was 4% from the measured density (root mean square) in 45 oxide glasses and dense films.", "g_per_cm3": 7.19}, "thermal_conductivity": {"method": "Calculated by the harmonic theory of Allen and Feldman, in r²SCAN+rVV10 without spin, by our plane-wave PAW DFT code. That relaxed the cell's atoms again at its volume, to 0.003 eV/Å, and found its force constants by perturbation theory, at 500 eV and Γ. They were interpolated to 4×4×4 wavevectors, with the long-ranged forces of the Born charges. A mode's diffusivity sums its couplings to the others by the heat flux, and we gave that sum's delta function a Gaussian's standard deviation of 1 meV, which is four spacings of the lower half of the modes. The modes have Bose–Einstein statistics, and the structure is frozen at every temperature. Anharmonicity, the long free paths of sound waves, any electrons' heat and a film's interfaces are left out.", "known_error": "It usually reads low, and it failed its check on films. For about 55 bulk oxide glasses at room temperature, it gave a median 0.8 of the measured value, and 0.65 to 1.1 for eight in ten. About a quarter of those were measured as diffusivities, which we multiplied by our own heat capacities. For 19 oxide and nitride films the median was 0.8 too, but that range was 0.5 to 1.6, and it predicted the changes between one laboratory's films no better than assuming none. In–Zn and In–Ga–Zn oxides read 0.45 to 0.75, and no oxide of Hf or Zr could be checked. Other temperatures are nearly unchecked, and the cold values can be much lower still, as Si₃N₄'s was at 100 K.", "at_300_k_w_per_m_k": 0.655, "along_x_y_and_z_at_300_k_w_per_m_k": [0.63, 0.641, 0.695], "by_temperature_w_per_m_k": {"100 K": 0.348, "150 K": 0.464, "200 K": 0.547, "250 K": 0.609, "300 K": 0.655, "400 K": 0.717, "500 K": 0.753, "600 K": 0.776}}, "dielectric_response": {"method": "Perturbation theory in r²SCAN+rVV10 by our DFT code, on a shifted 2×2×2 mesh, with the ions' part from the harmonic modes at Γ. One soft mode can dominate that part in a cell.", "known_error": "These weren't themselves checked against measurements. In 356 oxide cells both constants were a median 2% above those of a method in VASP, whose static constant erred by about 25% against measured oxides. That one was 1.6 to 1.8 times too high for five of nine films with much La or Zr, and only 0.4 to 0.6 of the four highest measured constants, those of Nb₂O₅, SrTa₂O₆, LaLuO₃ and a bismuth borate.", "electronic_dielectric_constant": 4.11, "static_dielectric_constant": 16.9, "mean_born_charges_e": {"Hf": 5.4, "O": -2.46, "Ta": 5.91, "Zr": 5.59}}, "run_times": ["r²SCAN+rVV10 relaxation, perturbation theory with a field and Allen–Feldman sums in our DFT code (104 atoms): 861 s on 16 vCPUs (AMD EPYC)."]}